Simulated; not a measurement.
{"formula": "AlSiS", "space_group": "R-3m", "property": "one free layer's structure and bands, and the energy to peel it off the crystal", "method": {"name": "r²SCAN+rVV10, with HSE06 for the gap that is marked so", "program": "dft", "known_error": "In our tests its exfoliation energies lay within the wide scatter of measurements for three crystals and 35% under the one measurement for a fourth, the gaps of 11 monolayers were on average a fifth narrower than tunnelling spectra give on a substrate (which itself narrows them), and the ionisation energies of three dichalcogenides were within 0.15 eV of the usual values on a substrate, so that with the narrow gaps their affinities came out 0.4 to 0.6 eV too large, while wide-gap BN's ionisation energy was 1.5 eV too small. Those tests were all without HSE06."}, "notes": ["The layer's values leave out spin–orbit coupling.", "The shortest contact between the crystal's layers is S–S.", "The layer was relaxed with about 14 Å of vacuum between its images, keeping its symmetry, and wasn't tested for distortions or unstable vibrations. Its cell is converged to about 0.3% by its stress, with any steps made between relaxations in fixed cells.", "The space group and the ground state are the bulk crystal's, as are the sizes of the errors in the later notes, though their warnings about the method hold for the layer too."], "caution": "Some of these results are doubtful; see the notes after them.", "values": {"exfoliation_energy_meV_per_Å2": 15.3, "exfoliation_energy_meV_per_atom": 30, "layer_band_gap_eV": 1.24, "layer_gap_is_direct": false, "layer_least_direct_gap_eV": 1.94, "layer_valence_top_at": "Γ", "layer_conduction_bottom_at": "M", "layer_band_gap_hse06_eV": 1.64, "layer_ionisation_energy_eV": 4.79, "layer_electron_affinity_eV": 3.55, "layer_magnetic_order": "none", "layer_thickness_between_outermost_nuclei_Å": 7.64, "layer_strain_when_freed_percent": 0.0, "layer_spacing_in_the_crystal_Å": 10.85, "shortest_contact_between_layers_Å": 3.86}, "structure": {"free_layer": {"layer_group_in_its_standard_setting": "p-3m1", "cell": {"a": 3.698, "b": 3.698, "gamma": 120.0}, "columns": ["element", "x", "y", "height_Å"], "atoms": [["Al", 0.3333, 0.6667, -2.855], ["Al", 0.6667, 0.3333, 2.855], ["Si", 0.3333, 0.6667, -0.429], ["Si", 0.6667, 0.3333, 0.429], ["S", 0.0, 0.0, -3.82], ["S", 0.0, 0.0, 3.82]], "relaxed_in": "r²SCAN+rVV10"}, "bulk_crystal": {"cell": {"a": 3.698, "c": 32.563}, "sites": [["Al", "6c", 0, 0, 0.2544], ["Si", "6c", 0, 0, 0.1799], ["S", "6c", 0, 0, 0.3828]], "relaxed_in": "r²SCAN+rVV10", "starting_structure": "a calculated one from the Alexandria database"}}, "ground_state": {"method": "r²SCAN+rVV10", "program": "dft", "energy_above_hull_meV_per_atom": 24, "magnetic_order": "none"}, "notes_on_the_results": {"notes": ["Where the edges lie is less sure than the gap, since other valleys may come close.", "In HSE06, by the DFT code, at the same positions and without spin–orbit coupling, the layer's gap is 1.64 eV, indirect by 0.59 eV. The crystal's gap in HSE06 is 1.49 eV.", "The remaining notes are on the crystal's structure and ground state.", "At its size, the gap in r²SCAN+rVV10 is typically 20 to 40% too narrow, by our tests, and can be under half the real one."]}, "run_times": {"this_property": ["r²SCAN+rVV10 single point, 6 runs (6 atoms): from 4 s (108 k-points) to 6 s (36 k-points, cell with vacuum) on 4 vCPUs (AMD EPYC), summing to 31 s.", "r²SCAN+rVV10 relaxation in a fixed cell, 2 runs (6 atoms, 36 k-points, cell with vacuum): 6 s (4 steps) and 7 s (5 steps) on 4 vCPUs (AMD EPYC).", "r²SCAN+rVV10 single point with band energies, 2 runs (6 atoms, 36 k-points, cell with vacuum): 6 s (bands at 31 k-points) and 8 s (bands at 42 k-points) on 4 vCPUs (AMD EPYC).", "HSE06 single point, 2 runs (6 atoms): 5 s (128 k-points) and 10 s (144 k-points) on 16 vCPUs (AMD EPYC).", "Together these used 7.9 vCPU-minutes."]}}